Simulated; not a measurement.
{"formula": "ZnBeTe2", "space_group": "Pmn2_1", "property": "point defect", "of": {"defect": "Al on Be's site"}, "method": {"name": "DD-RSH-CAM supercell at one k-point, with the atoms held where r²SCAN+rVV10 left them after a search in PBEsol, and corrected for its size", "program": "VASP 6.6.1, with our DFT code for the band gap and the permittivities, and pydefect 0.10.1 for the correction", "known_error": "Seventeen donors' levels were 0.19 eV from measured ones on average, but the six deeper than 0.1 eV were 0.4 off and the worst 1.7."}, "notes": ["Charges from +1 to −1 were calculated, in a supercell of 48 atoms whose images lie 10.2 Å apart. There, at one mean-value k-point, away from Γ, VASP relaxed twelve defect structures with PBEsol, and then, with r²SCAN+rVV10, the best at each charge that the defect held. A relaxation stops, often at its first step in the second functional, once it is predicted to gain under 4 meV more in the first or 8 meV in the second, and that gain is counted. One that runs out of steps may have up to 50 meV left. The size correction (after Kumagai and Oba) uses a static permittivity of 9.2 to 9.4 by axis.", "VASP then ran DD-RSH-CAM on four of the defect's structures and on the perfect cell, with the atoms held. Those are the states that were stable in r²SCAN or might become so, and the hybrid hasn't tested any other charge. The valence-band top is the perfect cell's highest level, moved by r²SCAN's step from its k-point to the true top, and the gap of 2.9 eV is DD-RSH-CAM's by our DFT code. These values leave out spin–orbit coupling, which narrows the ground state's gap by 0.25 eV. DD-RSH-CAM's share of exact exchange falls from 100% at short range to 14% at long range, which is the inverse of the crystal's electronic permittivity, and is half way between at 0.4 Å.", "Only the nearest neighbours are listed, so longer bonds may be left out.", "The remaining notes are on the crystal's structure and ground state.", "The gap in r²SCAN+rVV10 is typically 20 to 30% too narrow, by our tests.", "With spin–orbit coupling a gap in r²SCAN+rVV10 is usually too narrow, so it needn't be nearer the real one than the gap without."], "values": {"host_band_gap_eV": 2.87, "stable_charges": [1, -1], "transition_levels": [{"charges": "+1/-1", "above_valence_band_eV": 2.42, "below_conduction_band_eV": 0.46}]}, "structure": {"cell": {"a": 4.134, "b": 8.298, "c": 5.859}, "sites": [["Zn", "2a", 0, 0.1342, 0], ["Be", "2a", 0, 0.6169, 0.0014], ["Te", "2a", 0, 0.3887, 0.2672], ["Te", "2a", 0, 0.8625, 0.229]], "relaxed_in": "r²SCAN+rVV10", "starting_structure": "a calculated one from the Alexandria database"}, "ground_state": {"method": "r²SCAN+rVV10", "program": "our DFT code", "energy_above_hull_meV_per_atom": 13, "magnetic_order": "none"}, "notes_on_the_results": {"notes": ["As the Fermi level rises through the gap, the defect's charge goes from +1 to −1. (+1/−1) lies 2.42 eV above the valence-band top and 0.46 eV below the conduction-band bottom. It takes more than one electron at once (negative U), and there the charge 0 lies 0.19 eV higher.", "Counting from the valence-band top, the study from r²SCAN+rVV10's energies, in HSE06's gap of 2.6 eV, has (+1/−1) at 2.21 eV. That puts (+1/−1) 0.41 eV below HSE06's conduction-band bottom.", "At a charge of +1, it has 4 Te at 2.58 to 2.61 Å, where Be had 4 Te at 2.44 to 2.48 Å. At a charge of −1, it has 3 Zn at 2.68 to 3.14 Å and 3 Te at 2.69 to 2.77 Å, where Be had 4 Te at 2.44 to 2.48 Å (of which 1 Te is now 4.20 Å away), and lies 1.8 Å off the site."]}, "run_times": {"this_property": ["Our DFT code, r²SCAN DFPT permittivity and Born charges with their ground state (8 atoms, 80 k-points, 350-point k-mesh for the density and further k-points of its own for the field's response): 47 s on 16 vCPUs (AMD EPYC).", "Our DFT code, RPA@r²SCAN dielectric matrix at one q-point with its ground state (8 atoms, 4 k-points, 838 empty bands, 150 eV screening cutoff): 28 s on 16 vCPUs (Intel Xeon).", "Our DFT code, DD-RSH-CAM single point (8 atoms, 64 k-points): 49 s on 16 vCPUs (Intel Xeon).", "Our DFT code, DD-RSH-CAM's screened stand-in single point with band energies (8 atoms, 64 k-points, bands at 1 k-point): 76 s on 16 vCPUs (Intel Xeon).", "Our DFT code, r²SCAN single point, 2 runs (8 atoms): 7 s (48 k-points) and 15 s (210 k-points) on 4 vCPUs (AMD EPYC).", "Our DFT code, r²SCAN single point with band energies, 2 runs (8 atoms, 48 k-points): 13 s (bands at 18 k-points) and 26 s (bands at 87 k-points) on 4 vCPUs (AMD EPYC).", "Our DFT code, HSE06 single point with band energies (8 atoms, 64 k-points, bands at 1 k-point): 46 s on 16 vCPUs (Intel Xeon).", "Our DFT code, r²SCAN single point with band energies (8 atoms, 108 k-points, bands at 4 k-points): 11 s on 4 vCPUs (Intel Xeon).", "Our DFT code, r²SCAN DFPT Γ-point phonons, permittivity and Born charges with their ground state (8 atoms, 80 k-points, 350-point k-mesh for the density and further k-points of its own for the field's response): 74 s on 16 vCPUs (Intel Xeon).", "pydefect, finite-size charge corrections, 16 runs: 1 to 3 s each on 4 vCPUs (AMD EPYC), summing to 34 s.", "Its runs, timed or not, include those on the perfect crystal, and the semilocal search for the defect's structures."]}}